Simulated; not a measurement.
{"formula": "Zr2Co3Zn", "space_group": "R-3m", "property": "magnetic moments under pressure", "method": {"name": "r²SCAN, from cells of slightly less and more volume with the shape and atoms relaxed, at 0 K", "program": "dft", "known_error": "In our tests of r²SCAN on three strongly magnetic metals, the net moment's fall with pressure was within 12% of the measured one in two of them, but three times too small in YFe₂, and in 29 crystals whose d ln m/d ln V was 1 or more, another meta-GGA found no magnetic order in half, and typically differed by a factor of two in the rest."}, "notes": ["The remaining notes are on the crystal's structure and ground state.", "r²SCAN puts the magnetic metals Cr, Fe and Co too low in energy beside many of their compounds, so one that has been made can seem unstable, most of all where that element is among its competing phases.", "r²SCAN can give a metal moments that are too large, or that the real one lacks, and can choose the wrong order."], "structure": {"cell": {"a": 4.916, "c": 12.667}, "sites": [["Zr", "6c", 0, 0, 0.3832], ["Co", "9d", 0.5, 0, 0.5], ["Zn", "3a", 0, 0, 0]], "relaxed_in": "r²SCAN", "starting_structure": "a calculated one from the Alexandria database"}, "values": {"log_moment_slope_with_log_volume": 1.56, "hydrostatic_bulk_modulus_GPa": 134}, "ground_state": {"method": "r²SCAN", "program": "dft", "energy_above_hull_meV_per_atom": 62, "magnetic_order": "ferromagnetic"}, "notes_on_the_results": {"notes": ["With 2% less and more volume (steps of 0.02 in ln V), and the shape and atoms relaxed, in the same magnetic order, the pressure changes by +2.79 and −2.55 GPa, which is a bulk modulus of 134 GPa. Each 1% of volume changes a by 0.23% and c by 0.54%.", "The integral of the spin density's size, which is 1.05 μB per atom, changes by −3.28% when squeezed and by +2.94% when stretched, so d ln m/d ln V is 1.56. The net moment changes by −0.082 and +0.085 μB per formula unit."]}, "run_times": {"this_property": ["r²SCAN relaxation in a fixed cell, 5 runs (6 atoms, 1,024 k-points, spin-polarised): from 12 s (3 steps) to 78 s (4 steps) on 16 vCPUs, summing to 2.8 min."]}}